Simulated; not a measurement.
{"formula": "Nb2CoRu5B2", "space_group": "P4/mbm", "property": "Bader charges", "method": {"name": "r²SCAN, with Bader's analysis of the density", "program": "our DFT code", "known_error": "In our tests on over 100 crystals, our DFT code's and VASP's mean charges of an element differed by 0.01 e in the median, and by about 0.3 e at most, in perchlorates, where our DFT code's match a calculation with all the electrons."}, "notes": ["Sites are numbered by element in the order of the structure's list, and are given only where an element's atoms differ by 0.05 e or more.", "A Bader charge is not an oxidation state: in a salt it's usually smaller, and in an alloy it also counts how the atoms share the space.", "Our own script averages the atoms' charges, and gives any maximum of the density on a bond between two like atoms of a non-metal or metalloid to those atoms.", "Electrons between the atoms, as in an electride, count as an atom's unless the density has a maximum there.", "The remaining notes are on the crystal's structure and ground state.", "r²SCAN can give a metal moments that are too large, or that the real one lacks, and can choose the wrong order."], "structure": {"cell": {"a": 9.229, "c": 2.97}, "sites": [["Nb", "4g", 0.1765, 0.6765, 0], ["Co", "2a", 0, 0, 0], ["Ru", "2c", 0, 0.5, 0.5], ["Ru", "8j", 0.0708, 0.214, 0.5], ["B", "4g", 0.375, 0.875, 0]], "relaxed_in": "r²SCAN", "starting_structure": "a calculated one from the Alexandria database"}, "values": {"mean_charges_e": {"Nb": 1.38, "Co": 0.24, "Ru": -0.48, "B": -0.29}, "charges_of_unlike_sites_e": {"Ru1": -0.43, "Ru2": -0.5}, "mean_basin_volumes_Å3": {"Nb": 12.6, "Co": 10.8, "Ru": 15.2, "B": 7.1}}, "ground_state": {"method": "r²SCAN", "program": "our DFT code", "energy_above_hull_meV_per_atom": 0, "magnetic_order": "ferromagnetic"}, "run_times": {"this_property": ["Our DFT code, r²SCAN single point with Bader charges (20 atoms, 352 k-points, spin-polarised): 81 s on 16 vCPUs (Intel Xeon)."]}}